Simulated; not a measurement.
{"molecule": "Mo(NtBu)2(NMe2)", "what": "How bis(tert-butylimido)(dimethylamido)molybdenum ionises, takes up an electron and breaks into ions, in the gas", "formula": "C10H24MoN3", "ligands": {"NtBu": "tert-butylimido", "NMe2": "dimethylamido"}, "about": "Each species is calculated as one molecule in vacuum, in its lowest form found. Molecules are chosen to fill series, and some have never been made.", "series": ["The ions of Mo(NtBu)2X, in the gas", "The ions of Mo(NtBu)ₙ(NMe2), in the gas", "The ions of Mo(NtBu)2(NMe2)ₙ, in the gas", "Ions by the loss of NtBu from Mo(NtBu)2X, in the gas", "Ions by the loss of NtBu from Mo(NtBu)2(NMe2)ₙ, in the gas", "Ions by the loss of X from Mo(NtBu)2X, in the gas", "Ions by the loss of NMe2 from Mo(NtBu)ₙ(NMe2), in the gas"], "method": {"program": "PySCF 2.15.1, with density fitting. Our own code converges most of its orbitals, by direct minimisation, moves the atoms, and does some of its sums in a faster order.", "structures": "Relaxed in ωB97X-D3(BJ) and def2-TZVP (def2-SVP on C and H past 12 atoms), with core potentials beyond Kr, and with diffuse s and p functions for an anion. Differences of its forces gave the harmonic vibrations. Hirshfeld's charges and spins rest on spherical, spin-restricted Hartree–Fock atoms in their ground configurations, with fractional fillings.", "search": "A neutral's shapes, conformers and spins were searched with the learned potential OrbMol-v2, and then with DFT. Each ion was relaxed in its likely spins, first in def2-SVP, from the neutral's structure, from forms that the potential proposed and, with up to 8 atoms, from stretched and bent ones. NMe2⁺ also started with a hydrogen moved on to the radical's N, O or S. An ion is given in the lowest form that any start reached, even if its bonds changed. Other isomers weren't searched for, and may lie lower.", "energies": "Differences of single points on those structures, with all electrons and scalar relativity (X2C), in x2c-TZVPPall with diffuse s, p and d functions (on H, x2c-TZVPall with a diffuse s). Each electronic state is the lowest found in ωB97X-D3(BJ), and the other methods start from it. Open shells are unrestricted, and so is a singlet where that was found to lower it. The main method is ωB97M-V, whose VV10 term is added after convergence, and B2GP-PLYP is a double hybrid. Each species has the spin that is lowest in ωB97M-V, unless all three other functionals put another lower. PBE0, and r²SCAN more so, tend to spread a hole or an extra electron too widely, which makes such ions too stable. An anion counts only if it holds its electron, in ωB97M-V and at its own structure, since the energy of one that doesn't depends on the basis.", "shared_terms": "Every method's value includes the same spin–orbit shift, from two-component X2C with Boettger's screening, in a split-valence basis, with 30% exact and 70% non-collinear Slater exchange, whose spin part is scaled where a transition metal's spin would otherwise change. In tests that scaling itself lowered a state by up to 0.14 eV (2% of an ionisation energy), and which states had it isn't recorded. The shift can also miss much of a degenerate level's lowering, which matters most in small radicals of heavy metals. Adiabatic values and thresholds are for 0 K, with the same unscaled zero-point energies. Vertical ones have none. An affinity is positive where the anion lies below the neutral.", "neutrals_whose_search_was_refined_in_PBE0-D3(BJ)_in_dft": ["Mo(NtBu)2(NMe2)", "Mo(NtBu)2", "NMe2"]}, "checks_against_measurements": ["On 24 measured vertical ionisation energies of transition metals' compounds (d⁰ and d¹⁰ halides and oxides, metallocenes and two carbonyls), ωB97M-V is off by a mean of 0.22 eV (2.3%), which passes the limit of 5% that was set beforehand, as do its trends. It had no case like this one, so this counts as unchecked.", "On 23 measured adiabatic ionisation energies of transition metals' compounds (small oxides, carbonyls, Cp compounds and three monofluorides), ωB97M-V is off by a mean of 0.22 eV (2.9%), which passes the limit of 5% that was set beforehand, as do its trends. It had no case like this one, so this counts as unchecked.", "On 36 measured adiabatic electron affinities of transition metals' compounds (mostly oxides and carbonyls, with only two halides), ωB97M-V is off by a mean of 0.20 eV (9.8%), which passes the limit of 12% that was set beforehand, as do its trends. It had no case like this one, so this counts as unchecked.", "On 14 measured vertical detachment energies (two thirds of them of metal halides' closed-shell anions), ωB97M-V is off by a mean of 0.13 eV (2.7%), but that is too few to judge. It gave no value for 1 more. Its mean signed error is -2.0%, and its largest is 0.22 eV. Its differences between related molecules are 17% off, and 5 of the 5 that are clearly not zero have the right sign. The other methods' mean errors are PBE0-D3(BJ) 11.1% on 14, r²SCAN-D4 15.0% on 14, B2GP-PLYP-D3(BJ) 5.4% on 14, CCSD(T) 1.2% on 14.", "On 16 measured thresholds of dissociative ionisation (of halomethanes, three hydrides and three carbonyls), ωB97M-V is off by a mean of 0.25 eV (2.1%), which passes the limit of 3% that was set beforehand, as do its trends. It had no case like this one, so this counts as unchecked.", "Vertical affinities and the other thresholds have no check of their own."], "check_of_the_search": "120 of these molecules, of up to 25 atoms, were drawn at random and calculated again from other starts, with twice the search. Of 63 main-group ones, 59 kept their ionisation energies and adiabatic affinity within 0.05 eV (about 0.5% of an ionisation energy), and in 1 a value changed by over 0.2 eV or only one search found the ion. Of 57 with a transition metal, 54 kept their ionisation energies and adiabatic affinity within 0.05 eV (about 0.5% of an ionisation energy), and in none a value changed by over 0.2 eV or only one search found the ion.", "check_in_a_second_code": "Psi4 1.11 repeated ωB97M-V's single points for 56 small molecules drawn at random, from its own first guess and with no search for the electronic state. Of 99 adiabatic ionisation energies and affinities, 88 agree within 0.02 eV (about 0.2% of an ionisation energy, or 1% of an affinity), and 9 differ by over 0.1 eV. In 8 of those Psi4's total energies are the higher, as they would be if it stopped in a higher state. The median difference is 0.3 meV. ", "doubts": ["Some of these results are doubtful; see the notes after them."], "ionisation": {"vertical_ionisation_energy": {"eV": {"ωB97M-V": 6.9, "PBE0-D3(BJ)": 6.76, "r²SCAN-D4": 6.67, "B2GP-PLYP-D3(BJ)": 6.47}, "agreement": "They agree on its sign, and span 0.43 eV (6% of ωB97M-V's).", "of_which_eV": {"spin–orbit": 0.0}}, "adiabatic_ionisation_energy": {"eV": {"ωB97M-V": 6.47, "PBE0-D3(BJ)": 6.28, "r²SCAN-D4": 6.22, "B2GP-PLYP-D3(BJ)": 5.94}, "agreement": "They agree on its sign, and span 0.53 eV (8% of ωB97M-V's).", "of_which_eV": {"zero-point": 0.05, "spin–orbit": 0.0}}, "the_ion's_relaxation_from_the_neutral's_structure_in_ωB97M-V_eV": -0.49, "the_orbital_that_is_emptied_in_ωB97M-V": {"percent_on": {"Mo 4d": 58, "Mo 5s": 22, "N 2p": 14}, "rms_radius_Å": 1.6, "without_that_electron_it_is_a": "singlet"}}, "attachment": {"vertical_electron_affinity": {"eV": {"ωB97M-V": 0.99, "PBE0-D3(BJ)": 0.76, "r²SCAN-D4": 0.72, "B2GP-PLYP-D3(BJ)": 0.8}, "agreement": "They agree on its sign, and span 0.27 eV (27% of ωB97M-V's).", "of_which_eV": {"spin–orbit": 0.0}}, "adiabatic_electron_affinity": {"eV": {"ωB97M-V": 1.23, "PBE0-D3(BJ)": 0.99, "r²SCAN-D4": 0.97, "B2GP-PLYP-D3(BJ)": 1.04}, "agreement": "They agree on its sign, and span 0.26 eV (21% of ωB97M-V's).", "of_which_eV": {"zero-point": 0.08, "spin–orbit": 0.0}}, "anion's_vertical_detachment_energy": {"eV": {"ωB97M-V": 1.23, "PBE0-D3(BJ)": 0.98, "r²SCAN-D4": 0.93, "B2GP-PLYP-D3(BJ)": 1.09}, "agreement": "They agree on its sign, and span 0.30 eV (24% of ωB97M-V's).", "of_which_eV": {"spin–orbit": 0.0}}, "the_ion's_relaxation_from_the_neutral's_structure_in_ωB97M-V_eV": -0.16, "the_extra_electron's_orbital_in_the_relaxed_anion_in_ωB97M-V": {"percent_on": {"Mo 4d": 67, "Mo 5s": 28}, "rms_radius_Å": 1.6, "without_that_electron_it_is_a": "doublet"}}, "breaking": {"a_threshold_is": "The least energy that an electron has to bring, for two parts at rest in their lowest forms. An ion can appear later than that, since no barrier or rate of breaking is calculated, and attachment happens only at the molecule's resonances, which aren't calculated either. A negative threshold means that the step gives out energy. To break a bond into neutrals or an ion pair, an electron usually has to excite the molecule first, which can take several eV more than the energy given. Only the breaks that are listed were calculated, and another, such as one within a ligand or the loss of H2 or HX, may need less.", "breaks": [{"parts": [{"species": "Mo(NtBu)(NMe2)", "name": "(tert-butylimido)(dimethylamido)molybdenum", "spins": {"Mo(NtBu)(NMe2)": "quartet", "Mo(NtBu)(NMe2)⁺": "triplet", "Mo(NtBu)(NMe2)⁻": "triplet"}, "in_ωB97M-V_eV": {"adiabatic ionisation energy": 6.3, "adiabatic electron affinity": 0.88}}, {"species": "NtBu", "name": "tert-butylnitrene", "spins": {"NtBu": "triplet", "NtBu⁺": "doublet", "NtBu⁻": "doublet"}, "in_ωB97M-V_eV": {"adiabatic ionisation energy, to NtBu⁺ (rearranged)": 6.0, "adiabatic electron affinity": 0.28}, "notes": ["NtBu⁺ has 1 stretched or broken C–C bond (2.60 Å) and 1 new C–N contact at a bonding distance (1.42 Å)."]}], "thresholds": [{"bond dissociation energy at 0 K": "Mo(NtBu)2(NMe2) → Mo(NtBu)(NMe2) + NtBu", "eV": {"ωB97M-V": 4.71, "PBE0-D3(BJ)": 4.63, "r²SCAN-D4": 4.74, "B2GP-PLYP-D3(BJ)": 5.28}, "agreement": "They agree on its sign, and span 0.65 eV (14% of ωB97M-V's).", "of_which_eV": {"zero-point": -0.14, "spin–orbit": 0.0}}, {"dissociative ionisation": "e⁻ + Mo(NtBu)2(NMe2) → Mo(NtBu)(NMe2)⁺ + NtBu + 2 e⁻", "eV": {"ωB97M-V": 11.01, "PBE0-D3(BJ)": 10.84, "r²SCAN-D4": 10.9, "B2GP-PLYP-D3(BJ)": 11.51}, "agreement": "They agree on its sign, and span 0.67 eV (6% of ωB97M-V's).", "of_which_eV": {"zero-point": -0.1, "spin–orbit": 0.0}, "dissociation_energy_of_Mo(NtBu)2(NMe2)⁺_into_these_in_ωB97M-V_eV": 4.54}, {"dissociative ionisation": "e⁻ + Mo(NtBu)2(NMe2) → Mo(NtBu)(NMe2) + NtBu⁺ (rearranged) + 2 e⁻", "eV": {"ωB97M-V": 10.71, "PBE0-D3(BJ)": 10.55, "r²SCAN-D4": 10.64, "B2GP-PLYP-D3(BJ)": 11.29}, "agreement": "They agree on its sign, and span 0.74 eV (7% of ωB97M-V's).", "of_which_eV": {"zero-point": -0.14, "spin–orbit": 0.0}, "dissociation_energy_of_Mo(NtBu)2(NMe2)⁺_into_these_in_ωB97M-V_eV": 4.25}, {"dissociative attachment": "e⁻ + Mo(NtBu)2(NMe2) → Mo(NtBu)(NMe2)⁻ + NtBu", "eV": {"ωB97M-V": 3.83, "PBE0-D3(BJ)": 4.06, "r²SCAN-D4": 4.25, "B2GP-PLYP-D3(BJ)": 4.53}, "agreement": "They agree on its sign, and span 0.70 eV (18% of ωB97M-V's).", "of_which_eV": {"zero-point": -0.19, "spin–orbit": 0.0}, "dissociation_energy_of_Mo(NtBu)2(NMe2)⁻_into_these_in_ωB97M-V_eV": 5.07}, {"dissociative attachment": "e⁻ + Mo(NtBu)2(NMe2) → Mo(NtBu)(NMe2) + NtBu⁻", "eV": {"ωB97M-V": 4.43, "PBE0-D3(BJ)": 4.43, "r²SCAN-D4": 4.46, "B2GP-PLYP-D3(BJ)": 5.04}, "agreement": "They agree on its sign, and span 0.61 eV (14% of ωB97M-V's).", "of_which_eV": {"zero-point": -0.22, "spin–orbit": 0.0}, "dissociation_energy_of_Mo(NtBu)2(NMe2)⁻_into_these_in_ωB97M-V_eV": 5.67}, {"ion pair": "e⁻ + Mo(NtBu)2(NMe2) → Mo(NtBu)(NMe2)⁻ + NtBu⁺ (rearranged) + e⁻", "eV": {"ωB97M-V": 9.84, "PBE0-D3(BJ)": 9.98, "r²SCAN-D4": 10.15, "B2GP-PLYP-D3(BJ)": 10.53}, "agreement": "They agree on its sign, and span 0.69 eV (7% of ωB97M-V's).", "of_which_eV": {"zero-point": -0.19, "spin–orbit": 0.0}}]}, {"parts": [{"species": "Mo(NtBu)2", "name": "bis(tert-butylimido)molybdenum", "spins": {"Mo(NtBu)2": "triplet", "Mo(NtBu)2⁺": "doublet", "Mo(NtBu)2⁻": "quartet"}, "in_ωB97M-V_eV": {"adiabatic ionisation energy": 6.25, "adiabatic electron affinity": 1.4}}, {"species": "NMe2", "name": "dimethylaminyl radical", "spins": {"NMe2": "doublet", "NMe2⁺": "singlet", "NMe2⁻": "singlet"}, "in_ωB97M-V_eV": {"adiabatic ionisation energy, to NMe2⁺ (rearranged)": 5.76, "adiabatic electron affinity": 0.47}, "notes": ["NMe2⁺ has 1 stretched or broken C–H bond (1.97 Å) and 1 new N–H contact at a bonding distance (1.02 Å).", "In the search's def2-SVP, the lowest form with the neutral's bonds is a triplet 3.2 eV higher, which may not be a minimum."]}], "thresholds": [{"bond dissociation energy at 0 K": "Mo(NtBu)2(NMe2) → Mo(NtBu)2 + NMe2", "eV": {"ωB97M-V": 3.62, "PBE0-D3(BJ)": 3.54, "r²SCAN-D4": 3.5, "B2GP-PLYP-D3(BJ)": 3.84}, "agreement": "They agree on its sign, and span 0.34 eV (9% of ωB97M-V's).", "of_which_eV": {"zero-point": -0.13, "spin–orbit": 0.0}}, {"dissociative ionisation": "e⁻ + Mo(NtBu)2(NMe2) → Mo(NtBu)2⁺ + NMe2 + 2 e⁻", "eV": {"ωB97M-V": 9.87, "PBE0-D3(BJ)": 9.69, "r²SCAN-D4": 9.63, "B2GP-PLYP-D3(BJ)": 10.29}, "agreement": "They agree on its sign, and span 0.66 eV (7% of ωB97M-V's).", "of_which_eV": {"zero-point": -0.11, "spin–orbit": 0.0}, "dissociation_energy_of_Mo(NtBu)2(NMe2)⁺_into_these_in_ωB97M-V_eV": 3.4}, {"dissociative ionisation": "e⁻ + Mo(NtBu)2(NMe2) → Mo(NtBu)2 + NMe2⁺ (rearranged) + 2 e⁻", "eV": {"ωB97M-V": 9.37, "PBE0-D3(BJ)": 9.43, "r²SCAN-D4": 9.49, "B2GP-PLYP-D3(BJ)": 9.57}, "agreement": "They agree on its sign, and span 0.20 eV (2% of ωB97M-V's).", "of_which_eV": {"zero-point": 0.02, "spin–orbit": 0.0}, "dissociation_energy_of_Mo(NtBu)2(NMe2)⁺_into_these_in_ωB97M-V_eV": 2.91}, {"dissociative attachment": "e⁻ + Mo(NtBu)2(NMe2) → Mo(NtBu)2⁻ + NMe2", "eV": {"ωB97M-V": 2.22, "PBE0-D3(BJ)": 2.23, "r²SCAN-D4": 2.24, "B2GP-PLYP-D3(BJ)": 2.73}, "agreement": "They agree on its sign, and span 0.51 eV (23% of ωB97M-V's).", "of_which_eV": {"zero-point": -0.21, "spin–orbit": 0.0}, "dissociation_energy_of_Mo(NtBu)2(NMe2)⁻_into_these_in_ωB97M-V_eV": 3.45}, {"dissociative attachment": "e⁻ + Mo(NtBu)2(NMe2) → Mo(NtBu)2 + NMe2⁻", "eV": {"ωB97M-V": 3.15, "PBE0-D3(BJ)": 3.14, "r²SCAN-D4": 3.1, "B2GP-PLYP-D3(BJ)": 3.38}, "agreement": "They agree on its sign, and span 0.28 eV (9% of ωB97M-V's).", "of_which_eV": {"zero-point": -0.21, "spin–orbit": 0.0}, "dissociation_energy_of_Mo(NtBu)2(NMe2)⁻_into_these_in_ωB97M-V_eV": 4.38}, {"ion pair": "e⁻ + Mo(NtBu)2(NMe2) → Mo(NtBu)2⁻ + NMe2⁺ (rearranged) + e⁻", "eV": {"ωB97M-V": 7.97, "PBE0-D3(BJ)": 8.12, "r²SCAN-D4": 8.23, "B2GP-PLYP-D3(BJ)": 8.46}, "agreement": "They agree on its sign, and span 0.49 eV (6% of ωB97M-V's).", "of_which_eV": {"zero-point": -0.06, "spin–orbit": 0.0}}]}], "notes": ["In ωB97M-V the lowest dissociative ionisation here is e⁻ + Mo(NtBu)2(NMe2) → Mo(NtBu)2 + NMe2⁺ (rearranged) + 2 e⁻, at 9.37 eV. It's the lowest in the other methods too.", "Of the thresholds given, the lowest whose ion keeps its own bonds is e⁻ + Mo(NtBu)2(NMe2) → Mo(NtBu)2⁺ + NMe2 + 2 e⁻, at 9.87 eV.", "In ωB97M-V the lowest dissociative attachment here is e⁻ + Mo(NtBu)2(NMe2) → Mo(NtBu)2⁻ + NMe2, at 2.22 eV. It's the lowest in the other methods too."]}, "structures": [{"species": "Mo(NtBu)2(NMe2)", "spin": "doublet", "⟨S²⟩_in_ωB97M-V": 0.76, "in_ωB97X-D3(BJ)": {"parts": [{"part": "Mo", "count": 1, "Hirshfeld_charge_e": 0.62, "Hirshfeld_spin": 0.98}, {"part": "NtBu", "count": 2, "distances_Å": {"Mo–N": 1.735}, "Hirshfeld_charge_e": -0.26, "Hirshfeld_spin": 0.0}, {"part": "NMe2", "count": 1, "distances_Å": {"Mo–N": 1.952}, "Hirshfeld_charge_e": -0.1, "Hirshfeld_spin": 0.01}], "angles_degrees": {"N–Mo–N": [116, 117]}, "zero_point_energy_eV": 9.174, "atoms_Å": "Mo 0.000 0.000 0.000; C -3.901 -1.058 -0.713; C -2.909 0.022 -1.169; C -2.667 -0.082 -2.681; C -3.438 1.417 -0.808; N -1.662 -0.180 -0.465; H -3.506 -2.060 -0.942; H -4.065 -0.993 0.374; H -4.871 -0.940 -1.222; H -2.243 -1.067 -2.932; H -1.953 0.690 -3.005; H -3.607 0.050 -3.241; H -3.591 1.499 0.279; H -4.398 1.613 -1.313; H -2.716 2.190 -1.113; C 1.450 1.042 -3.439; C 1.408 1.832 -2.124; C 0.391 2.978 -2.221; C 2.801 2.384 -1.789; N 1.000 0.940 -1.061; H 0.454 0.632 -3.669; H 1.768 1.688 -4.273; H 2.156 0.202 -3.358; H -0.608 2.582 -2.458; H 0.328 3.515 -1.262; H 0.682 3.693 -3.007; H 2.774 2.937 -0.837; H 3.155 3.066 -2.579; H 3.524 1.561 -1.688; C -0.591 -0.195 2.947; N 0.386 0.106 1.910; C 1.593 0.715 2.451; H -1.497 -0.632 2.505; H -0.877 0.720 3.500; H -0.176 -0.914 3.677; H 1.358 1.649 2.994; H 2.299 0.951 1.643; H 2.092 0.029 3.161"}}, {"species": "Mo(NtBu)2(NMe2)⁺", "spin": "singlet", "spins_relaxed": ["singlet", "triplet"], "starts_relaxed": {"by the learned potential": 42, "by DFT": 3}, "in_ωB97X-D3(BJ)": {"parts": [{"part": "Mo", "count": 1, "Hirshfeld_charge_e": 0.93}, {"part": "NtBu", "count": 2, "distances_Å": {"Mo–N": 1.708}, "Hirshfeld_charge_e": -0.02}, {"part": "NMe2", "count": 1, "distances_Å": {"Mo–N": 1.903}, "Hirshfeld_charge_e": 0.1}], "angles_degrees": {"N–Mo–N": [105, 111]}, "zero_point_energy_eV": 9.228, "atoms_Å": "Mo 0.000 0.000 0.000; C -4.019 -0.334 -0.266; C -2.978 0.736 -0.627; C -2.976 1.012 -2.133; C -3.217 2.023 0.176; N -1.680 0.220 -0.221; H -3.827 -1.269 -0.815; H -4.003 -0.549 0.813; H -5.025 0.022 -0.534; H -2.735 0.098 -2.699; H -2.244 1.790 -2.390; H -3.970 1.359 -2.452; H -3.221 1.816 1.256; H -4.193 2.451 -0.097; H -2.437 2.769 -0.039; C 0.380 3.369 -1.529; C 1.209 2.141 -1.925; C 2.710 2.431 -1.794; C 0.864 1.664 -3.341; N 0.885 1.071 -0.992; H 0.594 3.667 -0.492; H 0.631 4.213 -2.190; H -0.696 3.164 -1.623; H 2.958 2.767 -0.776; H 3.304 1.534 -2.025; H 3.000 3.226 -2.498; H 1.447 0.769 -3.605; H 1.103 2.453 -4.069; H -0.207 1.426 -3.426; C 1.518 1.375 2.150; N 0.352 0.570 1.781; C -0.674 0.577 2.826; H 2.279 1.345 1.362; H 1.956 0.979 3.080; H 1.214 2.422 2.326; H -0.251 0.166 3.756; H -1.536 -0.034 2.534; H -1.009 1.610 3.021"}}, {"species": "Mo(NtBu)2(NMe2)⁻", "spin": "singlet", "spins_relaxed": ["singlet", "triplet"], "starts_relaxed": {"by the learned potential": 76, "by DFT": 6}, "in_ωB97X-D3(BJ)": {"parts": [{"part": "Mo", "count": 1, "Hirshfeld_charge_e": 0.35}, {"part": "NtBu", "count": 2, "distances_Å": {"Mo–N": 1.759}, "Hirshfeld_charge_e": -0.52}, {"part": "NMe2", "count": 1, "distances_Å": {"Mo–N": 1.99}, "Hirshfeld_charge_e": -0.32}], "angles_degrees": {"N–Mo–N": [119, 120, 121]}, "zero_point_energy_eV": 9.094, "atoms_Å": "Mo 0.000 0.000 0.000; C -2.786 -0.598 -2.426; C -2.699 -1.255 -1.038; C -3.961 -0.913 -0.226; C -2.578 -2.780 -1.195; N -1.546 -0.768 -0.334; H -2.840 0.496 -2.312; H -1.876 -0.829 -3.000; H -3.669 -0.948 -2.992; H -4.026 0.178 -0.086; H -3.903 -1.379 0.771; H -4.880 -1.265 -0.730; H -1.659 -3.021 -1.751; H -3.447 -3.205 -1.730; H -2.504 -3.254 -0.203; C 1.507 0.038 -3.552; C 1.325 1.230 -2.597; C 0.275 2.197 -3.168; C 2.668 1.966 -2.430; N 0.888 0.751 -1.317; H 0.550 -0.495 -3.664; H 1.859 0.363 -4.548; H 2.234 -0.672 -3.126; H -0.686 1.673 -3.284; H 0.117 3.030 -2.465; H 0.586 2.605 -4.147; H 2.546 2.809 -1.731; H 3.047 2.355 -3.393; H 3.419 1.279 -2.006; C 2.013 0.576 2.208; N 0.745 -0.013 1.845; C 0.085 -0.622 2.978; H 2.490 1.029 1.326; H 2.713 -0.180 2.626; H 1.892 1.369 2.978; H 0.703 -1.430 3.427; H -0.875 -1.060 2.669; H -0.118 0.119 3.782"}}], "notes_on_the_results": {"doubts": ["The methods disagree on the spin of Mo(NtBu)(NMe2)⁺: the singlet is lower in B2GP-PLYP-D3(BJ), by up to 0.02 eV. The relaxed Mo(NtBu)(NMe2)⁺ is taken as the triplet in every method.", "In the reference determinant of B2GP-PLYP-D3(BJ), Mo(NtBu)(NMe2)⁺ is a mixture of spins (⟨S²⟩ is 2.31, against 2.00 for a pure triplet), which makes B2GP-PLYP-D3(BJ) less sure.", "In the reference determinant of B2GP-PLYP-D3(BJ), Mo(NtBu)(NMe2)⁻ is a mixture of spins (⟨S²⟩ is 2.26, against 2.00 for a pure triplet), which makes B2GP-PLYP-D3(BJ) less sure.", "The methods disagree on the spin of Mo(NtBu)2: the singlet is lower in B2GP-PLYP-D3(BJ), by up to 0.08 eV. The relaxed Mo(NtBu)2 is taken as the triplet in every method.", "In the reference determinant of B2GP-PLYP-D3(BJ), Mo(NtBu)2⁺ is a mixture of spins (⟨S²⟩ is 1.30, against 0.75 for a pure doublet), which makes B2GP-PLYP-D3(BJ) less sure."]}, "run_times": ["ωB97X-D3(BJ) relaxations of a neutral species, with its vibrations, and its single points in four functionals and with spin–orbit coupling, and its ions at that structure, its Hartree–Fock orbitals and its dipole in small fields, in PySCF, 3 runs (24 to 38 atoms): 3,361 to 9,790 s each on 16 vCPUs (AMD EPYC).", "search over the ions' shapes, conformers and spins, with the learned potential OrbMol-v2, 5 runs (9 to 38 atoms): 78 to 457 s each on 4 vCPUs (AMD EPYC).", "ωB97X-D3(BJ) relaxations of a cation, with its vibrations, and its single points in four functionals and with spin–orbit coupling, in PySCF, 3 runs (24 to 38 atoms): 1,873 to 6,192 s each on 16 vCPUs (AMD EPYC, Intel Xeon).", "ωB97X-D3(BJ) relaxations of an anion, with its vibrations, and its single points in four functionals and with spin–orbit coupling, in PySCF, 3 runs (24 to 38 atoms): 2,491 to 6,088 s each on 16 vCPUs (AMD EPYC).", "search over shapes, conformers and spins, with the learned potential OrbMol-v2, 2 runs (14 to 24 atoms): 24 to 136 s each on 4 vCPUs (AMD EPYC).", "ωB97X-D3(BJ) relaxations of a neutral species, with its vibrations, and its single points in four functionals and with spin–orbit coupling, and its ions at that structure, its Hartree–Fock orbitals and its dipole in small fields, in PySCF, 2 runs (9 to 14 atoms): 333 to 732 s each on 4 vCPUs (AMD EPYC).", "ωB97X-D3(BJ) relaxations of a cation, with its vibrations, and its single points in four functionals and with spin–orbit coupling, in PySCF, 2 runs (9 to 14 atoms): 185 to 588 s each on 4 vCPUs (AMD EPYC, Intel Xeon).", "ωB97X-D3(BJ) relaxations of an anion, with its vibrations, and its single points in four functionals and with spin–orbit coupling, in PySCF, 2 runs (9 to 14 atoms): 236 to 656 s each on 4 vCPUs (AMD EPYC)."]}